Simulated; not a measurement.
{"formula": "HoAgSe2", "space_group": "I4_1md", "property": "piezoelectric response", "method": {"name": "r²SCAN, from the Berry phases and stresses of strained cells, the Born charges and the vibrations at Γ, at 0 K", "program": "our DFT code", "known_error": "In our tests of r²SCAN on three crystals like wurtzite, d₃₃ was 2 to 20% from the measured one, and a soft crystal's coefficients, or those whose electrons' and atoms' parts largely cancel, can be much further off; none of those tests used our PAW files with 4f in the core."}, "notes": ["The remaining notes are on the crystal's structure and ground state.", "A real form can lie above another if it is made at high pressure or temperature. DFT can also misrank two forms, as r²SCAN puts rutile above anatase, and hcp Co above bcc.", "Ho is calculated as trivalent, with its 4f electrons held in the core, so their moment and levels are left out. Its PAW file is pslibrary's, regenerated with an added f projector that was set by agreement with VASP.", "r²SCAN puts Cu's and Ag's filled d levels too high, so such a compound's gap is typically 0.6 to 1.1 eV too narrow, and can close."], "caution": "Some of these results are doubtful; see the notes after them.", "structure": {"cell": {"a": 5.634, "c": 12.289}, "sites": [["Ag", "4a", 0, 0, 0], ["Ho", "4a", 0, 0, 0.4646], ["Se", "4a", 0, 0, 0.2311], ["Se", "4a", 0, 0, 0.6946]], "relaxed_in": "r²SCAN", "starting_structure": "a calculated one from the Materials Project"}, "values": {"largest_longitudinal_e_C_per_m2": null, "largest_longitudinal_d_pC_per_N": null, "largest_shear_d_pC_per_N": null, "size_of_hydrostatic_d_pC_per_N": null, "largest_longitudinal_g_mV_m_per_N": null, "largest_thickness_coupling_k2_percent": null, "largest_shear_thickness_coupling_k2_percent": null, "largest_clamped_film_e31f_C_per_m2": null, "largest_harvesting_figure_GPa": null, "e_C_per_m2": null, "d_pC_per_N": null}, "ground_state": {"method": "r²SCAN", "program": "our DFT code", "energy_above_hull_meV_per_atom": 35, "magnetic_order_without_4f_moments": "none"}, "notes_on_the_results": {"notes": ["No reliable coefficients were found. The lowest vibration at Γ has a frequency of 19i cm⁻¹, which is within its error of zero, so the calculation can't tell whether the crystal would distort. That vibration's kinetic energy is 79% Ag and 14% Se.", "The remaining notes are on the crystal's structure and ground state.", "The crystal lies 35 meV per atom above another structure of this formula, one built by analogy with a form of HoAgTe₂, in space group P-42_1m."]}, "run_times": {"this_property": ["Our DFT code, r²SCAN DFPT Γ-point phonons, permittivity and Born charges with their ground state (8 atoms, 75 k-points): 17 min on 4 vCPUs (Intel Xeon 6975P-C).", "Our DFT code, r²SCAN DFPT Γ-point phonons with their ground state (8 atoms, 288 k-points): 55 s on one H100 GPU.", "Together these used 67 vCPU-minutes and 55 s of an H100."]}}